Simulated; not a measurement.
{"formula": "K3Zn2HF6", "space_group": "I4/mmm", "property": "orbital make-up of the electronic states", "method": {"name": "r²SCAN, with Löwdin's projections of the states", "program": "our DFT code", "known_error": "In our tests on 61 crystals, our DFT code and VASP agreed within 0.05 eV on a centre and 1 point on a share nine times in ten, but another choice of orbitals often changes a share by 10 to 60% of itself, and typically moves a centre by 0.1 eV, or by 0.3 for an early metal's d and 0.7 for a metal's p."}, "notes": ["Our DFT code projects the states on free atoms' orbitals, made orthogonal by Löwdin's method, and our own script averages over energy, so counts and shares are approximate.", "A shell's centre is the mean energy of the middle 80% of its filled states, over all its element's atoms, and its marks are the means around their 10% and 90% points. Its count includes its share of the bonds, so a formally empty shell has one too.", "What a shell has below the lowest energy that is counted, as in the 2s bands of N, O and F, is left out, so its count can be short.", "In our tests against measurement (in arXiv:1505.05245 and arXiv:2007.11150), r²SCAN put the d states of Zn and Cd 1.6 to 3.2 eV too high.", "Energies are from the valence-band top, and states are counted down to −12 eV, or −17 for K 3p and Zn 3d. A shell may have gaps between its marks, so its centre is a mean and needn't be a level. Weight in a distant band can pull a mark far out, and the centre too.", "The shares of the highest filled and the lowest empty state are means over any states that are degenerate with them. Those within 0.3 eV can differ, since a flatter band nearby can outweigh that state.", "The remaining notes are on the crystal's structure and ground state.", "The gap of a halide in r²SCAN is typically 25 to 35% too narrow, by our tests."], "caution": "Some of these results are doubtful; see the notes after them.", "values": {"filled_shells": {"K 3p": {"electrons_per_atom": 6.0, "centre_eV": -11.81, "lower_mark_eV": -11.9, "upper_mark_eV": -11.7}, "Zn 3d": {"electrons_per_atom": 10.0, "centre_eV": -4.44, "lower_mark_eV": -5.6, "upper_mark_eV": -2.5}, "H 1s": {"electrons_per_atom": 1.6, "centre_eV": -2.46, "lower_mark_eV": -5.7, "upper_mark_eV": -0.1}, "F 2p": {"electrons_per_atom": 5.8, "centre_eV": -3.33, "lower_mark_eV": -5.5, "upper_mark_eV": -2.2}}, "shares_within_0.3_eV_of_the_valence_band_top_percent": {"H 1s": 38, "F 2p": 33, "Zn 3d": 24, "the rest": 6}, "shares_within_0.3_eV_of_the_conduction_band_bottom_percent": {"F 2p": 4, "the rest": 96}, "shares_of_the_highest_filled_state_percent": {"H 1s": 40, "F 2p": 32, "Zn 3d": 24, "the rest": 4}, "shares_of_the_lowest_empty_state_percent": {"F 2p": 3, "the rest": 97}}, "structure": {"cell": {"a": 4.141, "c": 19.905}, "sites": [["K", "2a", 0, 0, 0], ["K", "4e", 0, 0, 0.1822], ["Zn", "4e", 0, 0, 0.4128], ["H", "2b", 0, 0, 0.5], ["F", "4e", 0, 0, 0.3127], ["F", "8g", 0, 0.5, 0.0904]], "relaxed_in": "r²SCAN", "starting_structure": "a calculated one, made by putting other elements into a structure from the Materials Project or the Crystallography Open Database and relaxing it with the learned potential PET-OMat"}, "ground_state": {"method": "r²SCAN", "program": "our DFT code", "energy_above_hull_meV_per_atom": 28, "magnetic_order": "none"}, "notes_on_the_results": {"notes": ["The highest energy at which K 3p holds most of the states is −11.66 eV, and the next band begins 4.90 eV above that.", "The rest of the states lies in shells that aren't named, such as most elements' outer s, or in no orbital, as between the atoms. At the conduction-band bottom it is so large that the named shells are a poor description. Most metals' empty p shells aren't projected on, so their neighbours' counts and shares take in part of that weight."]}, "run_times": {"this_property": ["Our DFT code, r²SCAN single point with density of states (12 atoms, 6×6×6 k-mesh, 14×14×14 k-mesh for the density of states): 25 s on 16 vCPUs (Intel Xeon)."]}}